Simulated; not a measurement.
{"formula": "PdPt15Zn4", "space_group": "P4/mmm", "property": "orbital make-up of the electronic states", "method": {"name": "r²SCAN, with Löwdin's projections of the states", "program": "our DFT code", "known_error": "In our tests on 61 crystals, our DFT code and VASP agreed within 0.05 eV on a centre and 1 point on a share nine times in ten, but another choice of orbitals often changes a share by 10 to 60% of itself, and typically moves a centre by 0.1 eV, or by 0.3 for an early metal's d and 0.7 for a metal's p."}, "notes": ["Our DFT code projects the states on free atoms' orbitals, made orthogonal by Löwdin's method, and our own script averages over energy, so counts and shares are approximate.", "A shell's centre is the mean energy of the middle 80% of its filled states, over all its element's atoms, and its marks are the means around their 10% and 90% points. Its count includes its share of the bonds, so a formally empty shell has one too.", "In our tests against measurement (in arXiv:1505.05245 and arXiv:2007.11150), r²SCAN put the d states of Zn and Cd 1.6 to 3.2 eV too high.", "Energies are from the Fermi level, and states are counted down to −12 eV, or −17 for Zn 3d. A shell may have gaps between its marks, so its centre is a mean and needn't be a level. Weight in a distant band can pull a mark far out, and the centre too.", "Densities of states are of both spins, and are converged to about 5%, except beside narrow peaks and in dips. Those at the Fermi level are averaged over about 0.1 eV, so beside a steep edge they take in its tail.", "The rest of the states lies in shells that aren't named, such as most elements' outer s, or in no orbital, as between the atoms. Most metals' empty p shells aren't projected on, so their neighbours' counts and shares take in part of that weight.", "These states are calculated without spin–orbit coupling, which would split Pt 5d."], "structure": {"cell": {"a": 3.9, "c": 19.518}, "sites": [["Pd", "1a", 0, 0, 0], ["Pt", "1c", 0.5, 0.5, 0], ["Pt", "2e", 0, 0.5, 0.5], ["Pt", "2h", 0.5, 0.5, 0.2011], ["Pt", "2h", 0.5, 0.5, 0.3999], ["Pt", "4i", 0, 0.5, 0.1025], ["Pt", "4i", 0, 0.5, 0.3005], ["Zn", "2g", 0, 0, 0.2013], ["Zn", "2g", 0, 0, 0.4007]], "relaxed_in": "r²SCAN", "starting_structure": "a calculated one from the Alexandria database"}, "values": {"filled_shells": {"Pd 4d": {"electrons_per_atom": 9.2, "centre_eV": -2.87, "lower_mark_eV": -5.6, "upper_mark_eV": -0.6}, "Pt 5d": {"electrons_per_atom": 9.0, "centre_eV": -3.36, "lower_mark_eV": -6.0, "upper_mark_eV": -1.0}, "Zn 3d": {"electrons_per_atom": 10.0, "centre_eV": -7.17, "lower_mark_eV": -7.5, "upper_mark_eV": -5.8}}, "states_at_the_fermi_level_per_eV_per_atom": 0.8, "mean_states_per_eV_per_atom_in_ranges_from_the_fermi_level": {"−1.5 to 0 eV": 1.04, "−0.3 to 0 eV": 0.81, "0 to 0.3 eV": 0.83, "0 to 1.5 eV": 0.41}, "shares_at_the_fermi_level_percent": {"Pt 5d": 79, "Pd 4d": 4, "the rest": 16}, "states_at_the_fermi_level_per_eV_per_atom_of_its_element": {"Pd 4d": 0.62, "Pt 5d": 0.85, "Zn 3d": 0.014}}, "ground_state": {"method": "r²SCAN", "program": "our DFT code", "energy_above_hull_meV_per_atom": 0, "magnetic_order": "none"}, "notes_on_the_results": {"notes": ["Within 1.5 eV of the Fermi level the density of states, per eV and atom and averaged over about 0.1 eV, is highest (1.61) at the lower end of that range. Within 1.5 eV of the Fermi level it is lowest (0.13) at the upper end of that range."]}, "run_times": {"this_property": ["Our DFT code, r²SCAN single point with density of states (20 atoms, 243 k-points, 1,156-point k-mesh for the density of states): 34 s on 16 vCPUs (AMD EPYC)."]}}